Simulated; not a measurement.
{"formula": "LiBaGe2", "space_group": "Pnma", "property": "optical response and colour of a metal", "method": {"name": "r²SCAN", "program": "dft", "known_error": "In our tests on 21 metals, its reflectance near 633 nm missed the measured one by 4 percentage points in the median, but by 19 to 28 in copper, TiN and AuAl₂, and in an earlier test by 38 in VN."}, "notes": ["The spectrum is that of independent particles, without local fields or spin–orbit coupling. The free electrons' damping isn't calculated, but taken as 0.1 eV. The transitions between bands are smeared by 0.1 eV, and their lifetimes, which would smooth peaks and dips, are left out.", "A reflectance is a flat surface's at normal incidence, and the colour is that of its mirror reflection in daylight. They and ε are means over polarisations. The film is free-standing and has that mean ε, and the sunlight is AM1.5G. The sphere is far smaller than the wavelength, and a value for a range is a mean over photon energy.", "The lowest plasmon is taken as the first energy at which ε₁ rises through zero with an ε₂ under 2, or under 5 if that zero is sharp. The strongest peak of energy loss can lie far higher. Over 8 eV ε₁ often grazes zero, so the plasmon can be many eV wide, and another zero could have counted. Its energy hasn't been tested against measurement."], "values": {"unscreened_plasma_energy_of_free_electrons_eV": 2.88, "least_unscreened_plasma_energy_over_polarisations_eV": 0.9, "polarisation_of_plasmon_and_onset": "along a", "lowest_plasmon_eV": 11.43, "interband_onset_eV": null, "reflectance_percent": {"450 nm": 40, "550 nm": 34, "633 nm": 33, "650 nm": 33}, "permittivity_at_633_nm": {"ε1": 8.2, "ε2": 8.4}, "interband_ε2": {"0.5 eV": 7.6, "0.75 eV": 4.9, "1 eV": 4.2, "1.25 eV": 6.7, "1.5 eV": 10, "2 eV": 8.4, "3 eV": 13, "5 eV": 7.6}, "colour_CIELAB": {"L*": 65, "a*": 2, "b*": -6, "C*": 7}, "sunlight_absorbed_by_an_opaque_piece_percent": 62, "daylight_through_a_10_nm_film_percent": 41, "width_of_hyperbolic_range_eV": 0.62, "absorption_of_a_small_sphere_in_water_um2_per_um3": {"400 to 700 nm": 11, "700 to 1350 nm": 7.0}, "mean_interband_ε2_from_800_to_2500_nm": 6.5}, "structure": {"cell": {"a": 7.424, "b": 4.649, "c": 11.908}, "sites": [["Li", "4c", 0.1153, 0.25, 0.0636], ["Ba", "4c", 0.134, 0.25, 0.36], ["Ge", "4c", 0.0348, 0.25, 0.8393], ["Ge", "4c", 0.2021, 0.25, 0.6537]], "relaxed_in": "r²SCAN", "starting_structure": "a calculated one from the Materials Project"}, "ground_state": {"method": "r²SCAN", "program": "dft", "energy_above_hull_meV_per_atom": 0, "magnetic_order": "none"}, "notes_on_the_results": {"notes": ["The free electrons' plasma energy is 2.88 eV (3.6 along a, 3.3 along b and 0.9 along c). The plasmon is given for light polarised along a, where the crystal conducts best. That polarisation's ε₁ first rises through zero at 0.92 eV, but with an ε₂ of 7.2 that is too damped to count as a plasmon. The lowest zero that is sharp, or has little loss, is the plasmon at 11.43 eV.", "Up to 8 eV, the mean ε₂ of the transitions between bands has local peaks of 7.6 at 0.6 eV, 10 at 1.5 eV and 14 at 2.9 eV. For light polarised along a, the ε₂ of the transitions between bands is already over 1 at 0.3 eV, the lowest energy that is looked at, so no onset is given. A clear window, in which it stays under 1 just above the plasmon, is looked for only where the plasmon lies under 5 eV.", "At 633 nm, by axis, ε is 8.7 + 11i along a, 5.1 + 4.2i along b and 11 + 10i along c. Depending on the polarisation, it reflects 38% along a, 22% along b and 38% along c, a contrast of 16 points.", "Between 0.5 and 5 eV, a small sphere of it in water absorbs with its most prominent peak at 0.92 eV, where its cross-section for each volume is 14 μm² per μm³ and ε is −3.3 + 3.3i for the polarisation that absorbs most. By 5 eV that cross-section has risen further, to 68. The sphere's plasmon needs ε₁ near −3.5 and a small ε₂.", "From 0.3 eV, the lowest energy that is looked at, to 0.92 eV the crystal is hyperbolic: ε₁ is negative for one polarisation and positive for another, and in both larger in size than ε₂. The loss matters least at 0.50 eV, where ε is −31 + 28i along a, −33 + 9.8i along b and 16 + 4.4i along c. Its upper end is set by the negative ε₁, and just beyond it ε is −3.0 + 3.2i along b."]}, "run_times": {"this_property": ["r²SCAN single point with independent-particle optics (16 atoms, 144 k-points, 133 empty bands): 51 min on 4 vCPUs (AMD EPYC)."]}}